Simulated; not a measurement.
{"formula": "TiBe12", "space_group": "I4/mmm", "property": "relaxed structure and ground state", "method": {"name": "MS2", "program": "VASP 6.6.1", "in_general": "The crystal is relaxed with density functional theory in VASP, a plane-wave PAW code, using MS2, a meta-GGA functional, with spin. DFT starts from a learned potential's guess (PET-MAD or PET-OMat) where that lies near the starting structure, and from the starting structure too where the guess goes far. A few collinear magnetic orders are tried wherever a moment survives, and the relaxation keeps the starting symmetry unless such an order lowers it. All this is at 0 K, for perfectly ordered crystals, without zero-point energy, spin–orbit coupling, a Hubbard U or long-range dispersion forces. VASP gives the energies, forces and stresses, and our own optimiser moves the atoms and the cell, with the stress corrected for the finite cutoff. In our tests, runs on one structure settled in states up to 0.17 eV per atom apart, and volumes were up to 8% too small."}, "structure": {"cell": {"a": 7.308, "c": 4.128}, "sites": [["Ti", "2a", 0, 0, 0], ["Be", "8f", 0.25, 0.25, 0.25], ["Be", "8i", 0.3513, 0, 0], ["Be", "8j", 0.2828, 0.5, 0]], "relaxed_in": "MS2", "starting_structure": "a calculated one from the Materials Project", "before_relaxation": {"space_group": "I4/mmm", "cell": {"a": 7.325, "c": 4.164}, "sites": [["Ti", "2a", 0, 0, 0], ["Be", "8f", 0.25, 0.25, 0.25], ["Be", "8i", 0.3508, 0, 0], ["Be", "8j", 0.2829, 0.5, 0]]}}, "values": {"volume_Å3_per_atom": 8.48, "density_g_per_cm3": 2.35, "formation_energy_eV_per_atom": -0.128, "band_gap_eV": 0.0, "magnetic_order": "none"}, "notes_on_the_results": {"notes": ["Relaxed TiBe₁₂: space group I4/mmm, 13 atoms in the primitive cell, 8.48 Å³ per atom, 2.35 g/cm³", "Neighbours: Ti has 20 Be (4 at 2.57, 8 at 2.60 and 8 at 2.78 Å). Be1 has 10 Be (2 at 2.06, 4 at 2.11 and 4 at 2.23 Å) and 2 Ti at 2.78 Å [icosahedron]. Be2 has 13 Be at 2.17 to 2.57 Å and 1 Ti at 2.57 Å. Be3 has 10 Be at 2.11 to 2.33 Å and 2 Ti at 2.60 Å [distorted icosahedron].", "Formation energy: −0.128 eV per atom, from hcp Ti (space group P6_3/mmc) and hcp Be (space group P6_3/mmc).", "Magnetism: no moments survive from a start with parallel spins.", "Band gap (MS2): none, so it is a metal. The density of states at the Fermi level, averaged over about 0.1 eV, is 0.22 per eV per atom."]}, "run_times": {"this_calculation": ["VASP, MS2 single point, 2 runs (13 atoms): 69 s (45 k-points, spin-polarised, light settings) and 2.4 min (500 k-points) on 4 vCPUs (AMD EPYC).", "The learned potential PET-OMat, finite-difference Hessian to precondition DFT's relaxation (13 atoms): 12 s on 4 vCPUs (AMD EPYC).", "VASP, MS2 relaxation (13 atoms, 160 k-points, 3 steps): 3.1 min on 4 vCPUs (AMD EPYC).", "VASP, MS2 single point with band energies (13 atoms, 384 k-points, bands at 140 k-points): 6.4 min on 4 vCPUs (AMD EPYC).", "Together these used 53 vCPU-minutes."]}}